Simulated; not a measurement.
{"formula": "Co5Ge", "space_group": "Cmmm", "property": "a calculation that gave no result", "of": {"calculation": "the Raman spectrum"}, "method": {"name": "the Raman spectrum, for the crystal as relaxed in r²SCAN", "program": "dft"}, "notes": ["The remaining notes are on the crystal's structure and ground state.", "r²SCAN puts the magnetic metals Cr, Fe and Co too low in energy beside many of their compounds, so one that has been made can seem unstable, most of all where that element is among its competing phases.", "r²SCAN can give a metal moments that are too large, or that the real one lacks, and can choose the wrong order."], "structure": {"cell": {"a": 3.592, "b": 10.497, "c": 3.604}, "sites": [["Co", "2a", 0, 0, 0], ["Co", "4i", 0, 0.3288, 0], ["Co", "4j", 0, 0.1718, 0.5], ["Ge", "2c", 0.5, 0, 0.5]], "relaxed_in": "r²SCAN", "starting_structure": "a calculated one from the Alexandria database"}, "ground_state": {"method": "r²SCAN", "program": "dft", "energy_above_hull_meV_per_atom": 69, "magnetic_order": "ferromagnetic"}, "notes_on_the_results": {"notes": ["The electrons, or their response, did not reach self-consistency."]}, "run_times": {"this_calculation": ["r²SCAN finite-difference Γ-point phonons with their ground state, with its SCF unconverged, 2 runs (6 atoms, 1,344 k-points, spin-polarised): 2.3 to 4.4 min each on 16 vCPUs (Intel Xeon)."]}}